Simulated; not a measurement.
{"formula": "GaAlAs2", "space_group": "P-4m2", "property": "a dopant's or impurity's charge states, levels and formation energy", "of": {"defect": "interstitial Mo"}, "series": ["Guests between the atoms in GaAlAs2 (P-4m2)", "Mo between the atoms in different crystals"], "results": {"r²SCAN": {"method": {"name": "r²SCAN supercell at one k-point, searched from several starting structures in PBEsol, corrected for its size, and set against HSE06's band edges, with the energies of the states that are stable or nearly so from a larger supercell of 96 atoms at four k-points", "program": "VASP 6.6.1 for the supercells and the alignment of the band edges, and our DFT code for the host's permittivities, gap in HSE06 and competing phases, with our own scripts for the search, the relaxations and the size correction", "known_error": "As it's run here, against 10 measured levels of interstitials (all in Si or Ge), this method was 0.08 eV off on average, or 7% of the gap (18% at worst), where guessing mid-gap is 27% off. Any that it didn't find in the gap (2) count as at its edge. That passed our mark. As it's run here, against 33 measured levels of 4d and 5d metals on a site (21 in Si or Ge), this method was 0.18 eV off on average, or 14% of the gap (35% at worst), and mostly too high, where guessing mid-gap is 26% off. Any that it didn't find in the gap (5) count as at its edge. That passed our mark. The tests of the method as it's run here weren't blind: the calculation, and our rules for which values count, were refined after results on those cases had been seen, though nothing was fitted to them. Formation energies were checked only for 8 interstitial 3d metals in Si, and were 0.43 eV (16%) from measured ones on average, and mostly too low.", "formation_energies": "They are VASP's, all lowered by 0.01 eV, which is our DFT code's difference from it on single points at a charge of 0, each with its own elements. That is because VASP's PAW files here are lighter."}, "values": {"host_band_gap_in_HSE06_eV": 1.85, "stable_charges": [2, 1, 0], "transition_levels": [{"charges": "+2/+1", "above_valence_band_eV": 0.38, "below_conduction_band_eV": 1.47}, {"charges": "+1/0", "above_valence_band_eV": 0.86, "below_conduction_band_eV": 0.99}], "formation_energy_with_fermi_level_at_valence_band_top_eV": {"+3": 2.23, "+2": 2.16, "+1": 2.53, "0": 3.39, "-1": 5.87}, "formation_energy_with_fermi_level_in_mid_gap_eV": 3.39, "growth_for_these_energies": {"favours_the_defect": "most", "chemical_potentials_from_elements_at_0_K_eV": {"Mo": -0.13}, "in_equilibrium_with": ["solid Mo₃Ga from the Materials Project", "solid Mo₅As₄ from the Materials Project", "solid GaAs from the Materials Project"]}, "unpaired_electrons": {"+2": 2, "+1": 1, "0": 0}, "capture_of_a_carrier": {"check_of_the_relaxation_energy": {"method": "r²SCAN in VASP, on its own structures, corrected for each cell's size", "in_the_first_supercell_at_one_k_point_eV": 0.14, "in_96_atoms_with_four_k_points_eV": 0.16}, "charge_before": 1, "captures": "electron", "zero_phonon_line_eV": 0.99, "relaxation_energy_eV": 0.14, "mean_phonon_energy_meV": 31, "huang_rhys_factor": 4.5, "classical_barrier_to_nonradiative_capture_eV": 1.31, "emission_peak_if_radiative_eV": 0.85, "emission_width_at_300_K_eV": 0.21}}, "bader_charges": {"method": "Bader's partition of r²SCAN's density in our DFT code, on VASP's structures and spins, in units of e. They are usually much smaller than formal charges.", "by_the_cell's_charge": {"+2": {"guest": 0.47, "nearest_neighbours": [{"element": "Ga", "count": 2, "mean_charge": 0.71, "in_the_perfect_crystal": 0.79}, {"element": "Al", "count": 2, "mean_charge": 2.11, "in_the_perfect_crystal": 2.11}, {"element": "As", "count": 6, "mean_charge": -1.36, "in_the_perfect_crystal": -1.45}]}, "+1": {"guest": 0.25, "nearest_neighbours": [{"element": "Ga", "count": 2, "mean_charge": 0.69, "in_the_perfect_crystal": 0.79}, {"element": "Al", "count": 2, "mean_charge": 2.12, "in_the_perfect_crystal": 2.11}, {"element": "As", "count": 6, "mean_charge": -1.4, "in_the_perfect_crystal": -1.45}]}, "0": {"guest": 0.06, "nearest_neighbours": [{"element": "Ga", "count": 2, "mean_charge": 0.67, "in_the_perfect_crystal": 0.79}, {"element": "Al", "count": 2, "mean_charge": 2.13, "in_the_perfect_crystal": 2.11}, {"element": "As", "count": 6, "mean_charge": -1.44, "in_the_perfect_crystal": -1.45}]}}}, "second_code": {"method": "Our DFT code repeated the stable states in r²SCAN as single points on VASP's structures and spins, with its own PAW files and its own energies of the elements. It then searched each for a lower electronic state, with the spin free and the atoms held. The structures, the band edges, any change in a larger supercell and any hydrogen-like estimate are taken from the first calculation, so those aren't checked.", "levels_above_valence_band": {"(+2/+1)": {"VASP_eV": 0.38, "dft_eV": 0.39, "difference_as_percent_of_the_gap": 0.6}, "(+1/0)": {"VASP_eV": 0.86, "dft_eV": 0.87, "difference_as_percent_of_the_gap": 0.8}}, "formation_energy_from_the_elements_in_mid_gap": {"VASP_eV": 3.27, "dft_eV": 3.26, "difference_as_percent": -0.4}, "search_by_charge": {"+2": "It found no state more than 0.05 eV lower.", "+1": "It found no state more than 0.05 eV lower.", "0": "It found no state more than 0.05 eV lower."}}, "g0w0": {"method": "Our DFT code ran G₀W₀ from r²SCAN, without spin–orbit coupling, on the host's own cell, with a k-mesh of 4×4×3, and on the defect's closed shells, with the supercell's 48 sites and one k-point. A closed shell's quasiparticle gives the level with the atoms held, and our own code corrects that for the cell's size, taking its charge as a point. VASP's energy of the relaxation that follows is added where an electron leaves, and subtracted where one arrives. A level that takes several electrons at once is the mean of its steps. These levels weren't converged in the cell's size or checked against measurements, and a d or f level can depend strongly on the functional from which G₀W₀ starts.", "host's_gap_eV": 2.04, "levels": {"(+1/0)": {"r²SCAN's_level_as_percent_of_HSE06's_gap": 46, "G₀W₀'s_level_above_its_valence_band_eV": 0.96, "as_percent_of_its_gap": 47, "steps": [{"from_charge": 0, "to_charge": 1, "G₀W₀'s_level_with_the_atoms_held_eV": 0.81, "r²SCAN's_relaxation_energy_eV": 0.15, "change_in_a_larger_supercell_eV": -0.01}]}}}}, "HSE06": {"method": {"name": "HSE06 supercell at one k-point, with the atoms relaxed from where r²SCAN left them after a search in PBEsol, and corrected for its size, with r²SCAN's changes of energy in a larger supercell of 96 atoms at four k-points", "program": "Our DFT code, after the semilocal runs in VASP 6.6.1, with our own scripts for the search, the relaxations and the size correction", "known_error": "As it's run here, against 9 measured levels of interstitials (all in Si or Ge), this method was 0.13 eV off on average, or 12% of the gap (28% at worst), where guessing mid-gap is 26% off. Any that it didn't find in the gap (2) count as at its edge. That missed our pass mark, since it lacked over a fifth of the levels. It gave no value for 1 more. As it's run here, against 33 measured levels of 4d and 5d metals on a site (21 in Si or Ge), this method was 0.12 eV off on average, or 10% of the gap (32% at worst), and mostly too high, where guessing mid-gap is 26% off. Any that it didn't find in the gap (6) count as at its edge. That passed our mark. The tests of the method as it's run here weren't blind: the calculation, and our rules for which values count, were refined after results on those cases had been seen, though nothing was fitted to them."}, "values": {"host_band_gap_eV": 1.85, "stable_charges": [2, 1, 0], "transition_levels": [{"charges": "+2/+1", "above_valence_band_eV": 0.39, "below_conduction_band_eV": 1.46}, {"charges": "+1/0", "above_valence_band_eV": 0.91, "below_conduction_band_eV": 0.94}], "capture_of_a_carrier": {"check_of_the_relaxation_energy": {"method": "r²SCAN in VASP, on its own structures, corrected for each cell's size", "in_the_first_supercell_at_one_k_point_eV": 0.14, "in_96_atoms_with_four_k_points_eV": 0.16}, "charge_before": 1, "captures": "electron", "zero_phonon_line_eV": 0.94, "relaxation_energy_eV": 0.15, "mean_phonon_energy_meV": 29, "huang_rhys_factor": 5.3, "classical_barrier_to_nonradiative_capture_eV": 1.0, "emission_peak_if_radiative_eV": 0.78, "emission_width_at_300_K_eV": 0.22}}}, "DD-RSH-CAM": {"method": {"name": "DD-RSH-CAM supercell at one k-point, with the atoms relaxed from where r²SCAN left them after a search in PBEsol, and corrected for its size, with r²SCAN's changes of energy in a larger supercell of 96 atoms at four k-points", "program": "Our DFT code, after the semilocal runs in VASP 6.6.1, with our own scripts for the search, the relaxations and the size correction", "known_error": "As it's run here, against 9 measured levels of interstitials (all in Si or Ge), this method was 0.23 eV off on average, or 20% of the gap (54% at worst), and mostly too high, where guessing mid-gap is 26% off. Any that it didn't find in the gap (2) count as at its edge. That missed our pass mark, since it lacked over a fifth of the levels. It gave no value for 1 more. As it's run here, against 31 measured levels of 4d and 5d metals on a site (21 in Si or Ge), this method was 0.17 eV off on average, or 13% of the gap (32% at worst), and mostly too high, where guessing mid-gap is 25% off. Any that it didn't find in the gap (6) count as at its edge. That passed our mark. It gave no value for 2 more. The tests of the method as it's run here weren't blind: the calculation, and our rules for which values count, were refined after results on those cases had been seen, though nothing was fitted to them."}, "values": {"host_band_gap_eV": 2.01, "stable_charges": [2, 1, 0], "transition_levels": [{"charges": "+2/+1", "above_valence_band_eV": 0.48, "below_conduction_band_eV": 1.53}, {"charges": "+1/0", "above_valence_band_eV": 0.98, "below_conduction_band_eV": 1.03}], "capture_of_a_carrier": {"check_of_the_relaxation_energy": {"method": "r²SCAN in VASP, on its own structures, corrected for each cell's size", "in_the_first_supercell_at_one_k_point_eV": 0.14, "in_96_atoms_with_four_k_points_eV": 0.16}, "charge_before": 1, "captures": "electron", "zero_phonon_line_eV": 1.03, "relaxation_energy_eV": 0.16, "mean_phonon_energy_meV": 29, "huang_rhys_factor": 5.4, "classical_barrier_to_nonradiative_capture_eV": 1.22, "emission_peak_if_radiative_eV": 0.87, "emission_width_at_300_K_eV": 0.22}}}}, "agreement": "The functionals r²SCAN, HSE06 and DD-RSH-CAM agree that this defect can turn positive (a donor level), and that it is stable at a charge of +2, +1 and 0. A level counts here however deep it is, and needn't dope the crystal. Of the levels that can be compared, (+2/+1) differs most: r²SCAN, HSE06 and DD-RSH-CAM put it 21%, 21% and 24% of the way up their gaps, and differ by 3% of the gap. These results aren't independent: the hybrids start from r²SCAN's structures and spins, or from each other's, and try no other charge, and r²SCAN takes HSE06's band edges.", "formation_energy_from_the_elements_in_mid_gap": {"about": "The guest comes from its element at 0 K, and any atom that it replaces returns to its own, so no compound limits their chemical potentials. The Fermi level is in the middle of HSE06's gap, and each method has its own lowest charge there. The elements have r²SCAN's structures and magnetic orders in each method, but for weak moments and moves worth under 0.05 eV, and any change that r²SCAN found in a larger supercell is added in each. Unless it's noted otherwise, the r²SCAN and rev-vdW-DF2 values are VASP's, shifted by our DFT code's difference from it on single points in r²SCAN. The HSE06 value comes from the same code and supercells as its levels, with no dispersion forces. The rev-vdW-DF2 value comes from single points in VASP on r²SCAN's structures and spins, at each charge within 0.5 eV of the lowest in r²SCAN. HSE06's and rev-vdW-DF2's formation energies haven't been checked against measurements. HSE06's value rests on elemental Mo, and a hybrid is poorly suited to a metal with partly filled d bands.", "r²SCAN": {"program": "VASP, shifted towards our DFT code", "charge": 0, "energy_eV": 3.26}, "HSE06": {"program": "our DFT code", "charge": 0, "energy_eV": 3.12, "by_charge_with_fermi_level_at_valence_band_top_eV": {"+2": 1.82, "+1": 2.21, "0": 3.12}}, "rev-vdW-DF2": {"program": "VASP, shifted towards our DFT code", "charge": 0, "energy_eV": 3.27}, "agreement": {"on_the_sign": "they agree", "spread_eV": 0.15, "spread_as_percent_of_the_mean_size": 5}}, "explaining_quantities": {"about": "These are for the first supercell, and the charges that came out stable, except those whose energy is only an estimate. Each functional relaxes from the last one's structure, and stops once it's predicted to gain under 8 meV more (16 in r²SCAN, after its first step), so distances may be a few hundredths of an Å off its own minimum, or still the last one's. One k-point can split bonds that should be equal, by as much as 6% for a soft centre in a narrow gap, and so a splitting of that size doesn't show a real distortion. A guest's move off its site may be false too. Orbitals are Kohn–Sham ones at the supercell's one k-point, which misses the band edges, and count from that functional's own valence-band top with no correction for the cell's charge, so they aren't transition levels. The nearest atoms needn't all be bonded.", "host_band_edges_on_r²SCAN's_structure_with_the_mean_potentials_aligned": {"r²SCAN": {"valence_band_top_eV": 0.0, "conduction_band_bottom_eV": 1.45}, "HSE06": {"valence_band_top_eV": -0.2, "conduction_band_bottom_eV": 1.65}}, "host_static_permittivity_in_r²SCAN_principal_values": [11.8, 11.8, 11.8], "r²SCAN": {"moments_and_shares": "within VASP's atomic spheres", "by_charge": {"+2": {"nearest_atoms_Å": {"Ga": [2.63, 2.67], "Al": [2.63, 2.64], "As": [2.75, 2.79, 2.83, 2.84, 2.85, 2.86]}, "largest_move_of_a_host_atom_Å": 0.22, "the_cell's_moment_μB": 2, "moment_on_the_guest_μB": 1.43, "highest_filled_orbital": {"eV": 0.16, "percent_on_the_guest": 67}, "lowest_empty_orbital": {"eV": 0.74, "percent_on_the_guest": 69}}, "+1": {"nearest_atoms_Å": {"Ga": [2.57, 2.59], "Al": [2.61, 2.62], "As": [2.78, 2.8, 2.82, 2.86, 2.87, 2.87]}, "largest_move_of_a_host_atom_Å": 0.17, "the_cell's_moment_μB": 1, "moment_on_the_guest_μB": 0.7, "highest_filled_orbital": {"eV": 0.43, "percent_on_the_guest": 66}, "lowest_empty_orbital": {"eV": 0.97, "percent_on_the_guest": 65}}, "0": {"nearest_atoms_Å": {"Ga": [2.52, 2.53], "Al": [2.59, 2.6], "As": [2.84, 2.85, 2.85, 2.85, 2.85, 2.86]}, "largest_move_of_a_host_atom_Å": 0.11, "the_cell's_moment_μB": 0, "highest_filled_orbital": {"eV": 0.66, "percent_on_the_guest": 63}, "lowest_empty_orbital": {"eV": 2.05, "percent_on_the_guest": 40}}}}, "HSE06": {"moments_and_shares": "Hirshfeld's and Voronoi's, in our DFT code", "by_charge": {"+2": {"nearest_atoms_Å": {"Al": [2.64, 2.65], "Ga": [2.66, 2.69], "As": [2.74, 2.77, 2.81, 2.81, 2.82, 2.84]}, "largest_move_of_a_host_atom_Å": 0.24, "the_cell's_moment_μB": 2, "moment_on_the_guest_μB": 1.42, "highest_filled_orbital": {"eV": -0.01, "percent_on_the_guest": 42}, "lowest_empty_orbital": {"eV": 1.28, "percent_on_the_guest": 45}}, "+1": {"nearest_atoms_Å": {"Ga": [2.59, 2.61], "Al": [2.61, 2.62], "As": [2.76, 2.79, 2.8, 2.85, 2.85, 2.86]}, "largest_move_of_a_host_atom_Å": 0.18, "the_cell's_moment_μB": 1, "moment_on_the_guest_μB": 0.68, "highest_filled_orbital": {"eV": 0.3, "percent_on_the_guest": 46}, "lowest_empty_orbital": {"eV": 1.51, "percent_on_the_guest": 39}}, "0": {"nearest_atoms_Å": {"Ga": [2.53, 2.54], "Al": [2.59, 2.59], "As": [2.83, 2.84, 2.84, 2.84, 2.84, 2.85]}, "largest_move_of_a_host_atom_Å": 0.11, "the_cell's_moment_μB": 0, "highest_filled_orbital": {"eV": 0.61, "percent_on_the_guest": 41}, "lowest_empty_orbital": {"eV": 2.48, "percent_on_the_guest": 10}}}}, "DD-RSH-CAM": {"moments_and_shares": "Hirshfeld's and Voronoi's, in our DFT code", "by_charge": {"+2": {"nearest_atoms_Å": {"Al": [2.64, 2.65], "Ga": [2.67, 2.7], "As": [2.73, 2.76, 2.81, 2.81, 2.82, 2.83]}, "largest_move_of_a_host_atom_Å": 0.25, "the_cell's_moment_μB": 2, "moment_on_the_guest_μB": 1.48, "highest_filled_orbital": {"eV": -0.01, "percent_on_the_guest": 42}, "lowest_empty_orbital": {"eV": 1.45, "percent_on_the_guest": 43}}, "+1": {"nearest_atoms_Å": {"Ga": [2.61, 2.62], "Al": [2.61, 2.62], "As": [2.76, 2.78, 2.8, 2.83, 2.85, 2.85]}, "largest_move_of_a_host_atom_Å": 0.19, "the_cell's_moment_μB": 1, "moment_on_the_guest_μB": 0.72, "highest_filled_orbital": {"eV": 0.28, "percent_on_the_guest": 46}, "lowest_empty_orbital": {"eV": 1.67, "percent_on_the_guest": 37}}, "0": {"nearest_atoms_Å": {"Ga": [2.54, 2.55], "Al": [2.59, 2.59], "As": [2.82, 2.83, 2.83, 2.83, 2.84, 2.85]}, "largest_move_of_a_host_atom_Å": 0.12, "the_cell's_moment_μB": 0, "highest_filled_orbital": {"eV": 0.56, "percent_on_the_guest": 41}, "lowest_empty_orbital": {"eV": 2.56, "percent_on_the_guest": 7}}}}}, "structure": {"host": {"relaxed_in": "r²SCAN", "relaxed_by": "our DFT code", "cell": {"a": 4.014, "c": 5.669}, "sites": [["Ga", "1a", 0, 0, 0], ["Al", "1c", 0.5, 0.5, 0.5], ["As", "2g", 0, 0.5, 0.2507]], "starting_structure": "an ordered model of a disordered alloy, made by putting other elements into a structure from the Materials Project or the Crystallography Open Database and relaxing it with the learned potential PET-OMat"}, "defect_in_r²SCAN": {"supercell_vectors_Å": [[-4.014, -8.028, -5.669], [4.014, -8.028, 5.669], [-8.028, 4.014, 5.669]], "the_16_nearest_atoms_from_the_guest_by_charge_Å": {"+2": [["Ga", -2.15, -0.07, -1.52], ["Al", 0.08, 2.11, 1.57], ["Al", -0.04, -2.11, 1.58], ["Ga", 2.17, 0.0, -1.55], ["As", -1.92, 1.96, 0.03], ["As", 1.96, -1.99, 0.03], ["As", 2.02, 1.99, 0.0], ["As", 0.0, -0.01, -2.84], ["As", -2.01, -2.02, 0.07], ["As", 0.01, 0.01, 2.86], ["Al", -3.98, 1.93, 1.43], ["Ga", -1.95, 4.0, -1.41], ["Ga", -1.97, -4.02, -1.39], ["Al", 0.02, 2.03, -4.24], ["Al", 0.01, -2.05, -4.23], ["Al", 4.01, -1.99, 1.44]], "+1": [["Ga", -2.15, -0.06, -1.41], ["Ga", 2.15, 0.02, -1.44], ["Al", 0.06, 2.11, 1.54], ["Al", -0.03, -2.11, 1.56], ["As", -0.02, -0.01, -2.78], ["As", -1.95, 2.0, 0.07], ["As", 1.97, -2.01, 0.07], ["As", 0.01, 0.01, 2.86], ["As", -2.02, -2.04, 0.11], ["As", 2.03, 2.04, 0.04], ["Al", 0.02, 2.01, -4.18], ["Al", 0.0, -2.04, -4.17], ["Ga", -1.96, 4.01, -1.35], ["Ga", -1.98, -4.02, -1.34], ["Al", -4.0, 1.95, 1.47], ["Ga", 1.98, -4.04, -1.34]], "0": [["Ga", -2.09, 0.0, -1.42], ["Ga", 2.08, -0.01, -1.44], ["Al", 0.0, -2.08, 1.54], ["Al", 0.02, 2.09, 1.54], ["As", -1.97, 2.04, 0.1], ["As", 1.98, -2.05, 0.08], ["As", -2.0, -2.02, 0.11], ["As", 2.0, 2.03, 0.07], ["As", -0.03, -0.01, -2.85], ["As", 0.02, 0.02, 2.86], ["Ga", -1.97, -4.0, -1.33], ["Al", 0.0, -2.04, -4.19], ["Al", 0.0, 2.02, -4.2], ["Ga", -1.98, 4.01, -1.35], ["Ga", 1.98, 4.01, -1.37], ["Ga", 1.98, -4.03, -1.36]]}}}, "notes": {"on all the methods": ["Charges from +6 to −2 were calculated, in a supercell of 48 atoms whose images lie 10.6 Å apart. There, at one mean-value k-point, away from Γ, VASP relaxed 105 defect structures with PBEsol, and then, with r²SCAN, the best at each charge that the defect held. A relaxation stops, often at its first step in the second functional, once it is predicted to gain under 4 meV more in the first or 8 meV in the second (16 after its first step), and that gain is counted. One that runs out of steps may have up to 50 meV left. The size correction (after Kumagai and Oba) uses a static permittivity of 11.8. Of the structures in PBEsol, 48 began from random places, at charges of +3, +2, +1 and 0. Where PBEsol left other forms near the best there, the lowest few were relaxed in r²SCAN too. Last, three in PBEsol began from the best structure of a nearby charge. That stage found no clearly lower state that is counted.", "Only its likeliest places and some random ones were calculated, so a lower one may have been missed.", "A guest that takes a host atom's site, and leaves that atom between the others, can count as this defect too, but the search often misses such forms. The values aren't compared with those of the two as separate defects, which may cost less.", "Only the nearest neighbours are listed, so longer bonds may be left out.", "Every value leaves out spin–orbit coupling, which in r²SCAN narrows the host's gap by 0.10 eV (7%).", "The host was relaxed with its symmetry kept. On a coarser k-mesh that both codes took, VASP's gap with the supercell's PAW files differs from our DFT code's in HSE06 by −0.003 eV (−0.2%), and in DD-RSH-CAM by −0.003 eV (−0.2%).", "DD-RSH-CAM's share of exact exchange comes from the electronic permittivity in r²SCAN, and wasn't made self-consistent. Fitted to the screening in the random-phase approximation on r²SCAN's bands, its inverse range is 1.20 Å⁻¹.", "The search can still miss a lower structure. In 91 settled defects of a random sample, twelve further random starting structures at each charge that they held lowered the least energy at some Fermi level by over 0.1 eV in 11, in r²SCAN's first supercell. The median of those falls was 0.4 eV (17% of the gap), and the largest 1.9 eV. Counting unstable charges too, 27 of 424 states fell by over 0.1 eV. This record's values include no such further random structures.", "To scale any error here, 0.1 eV is 5.4% of this crystal's gap in HSE06. The tests and other runs of ours that the methods' notes cite mostly used earlier builds of the programs."], "on r²SCAN": ["Aligned by the mean electrostatic potential, HSE06's valence-band top lies 0.20 eV below r²SCAN's, and its conduction-band bottom 0.19 eV above r²SCAN's, whose gap is 1.45 eV with the supercell's settings. Unless it is said below, a deep level stays put while those edges move, so its depth changes by that edge's shift.", "With r²SCAN, VASP also relaxed the states that are stable or nearly so in a larger supercell, of 96 atoms whose images lie 13.9 Å apart, and corrected them likewise. That changed their energies by +0.05 eV at +3, +0.11 eV at +2, +0.10 eV at +1 and +0.09 eV at 0. In that cell they and the perfect crystal were last relaxed with four k-points in place of one, which by itself changed their energies by up to 0.06 eV. The results include those changes, while the structures and the relaxation that follows a capture are the first cell's. Any other charge takes the change of the nearest one that was repeated. Counting from the valence-band top, the first cell alone gave (+2/+1) at 0.38 eV; (+1/0) at 0.87 eV.", "At a charge of +2, with two unpaired electrons and 86% of the atoms' spin on one Mo, it has 2 Ga at 2.63 to 2.67 Å, 2 Al at 2.64 Å and 6 As at 2.75 to 2.86 Å. At a charge of +1, with one unpaired electron and 83% of the atoms' spin on one Mo, it has 2 Ga at 2.58 Å, 2 Al at 2.62 Å and 6 As at 2.78 to 2.87 Å. At a charge of 0, it has 2 Ga at 2.53 Å, 2 Al at 2.59 Å and 6 As at 2.85 Å.", "These energies put the crystal 4 meV per atom above its competing phases of other formulas, which is within the functional's error, so it is taken as level with them, which narrows the chemical potentials' range or fixes them. From its element at 0 K, whatever else that would form, it costs 0.13 eV less.", "At a charge of +1 the defect can capture an electron from the conduction-band bottom, which frees 0.99 eV. The atoms then move, by 1.7 amu^½ Å in mass-weighted distance, and give 0.14 eV to phonons, so the emission peaks at 0.85 eV. Of that relaxation, 0.03 eV is the correction for the cell's size, mostly for the ions' polarisation beyond it. The motion and its forces are only those within the cell. By the forces that set off that motion, the phonons' mean energy is 31 meV, and so the Huang–Rhys factor is 4.5. That makes the band 0.15 eV wide at half its height in the cold, and 0.21 eV at 300 K. The two states' parabolas cross 1.3 eV up, which is the classical barrier to capture without light. Any error in HSE06's gap passes into these energies. Stiff modes rule the phonons' mean energy, so the Huang–Rhys factor is a lower bound. This isn't the light of a transition within Mo's own d or f shells, which wasn't calculated. In our tests of an earlier version of this method in GaN, emission peaks were 0.15 to 0.9 eV too low, or 4 to 26% of its gap.", "Where Mo has a partly filled d or f shell, its levels are less sure, since r²SCAN misplaces such a shell.", "With the Fermi level at the valence-band top, the formation energy is 5.12 eV at a charge of +6, 4.08 eV at +5, 3.29 eV at +4 and 8.65 eV at −2. By these runs those charges are never stable, and in a larger cell the defect may not keep them.", "At a charge of −1, where it isn't stable, the last carriers may be the band's own, which only so small a cell holds near the defect. The size correction reaches 2.0 eV in the first supercell, so the energy at a charge of +3 is less sure.", "The chemical potentials rest on energies at 0 K in r²SCAN, by our DFT code, of the elements, the host and any competing phases, each relaxed within its symmetry and searched for lower magnetic states in small cells. Those phases were picked from lists of known and predicted crystals by earlier calculations and learned potentials' estimates, so one may have been missed. Unmeasured cells that seem to be only the host with a little of the guest weren't counted."], "on HSE06": ["Our DFT code then relaxed the perfect cell and nine of the defect's structures in HSE06, on the same lattice. The perfect cell's atoms hardly moved. The valence-band top and the gap of 1.85 eV are HSE06's by our DFT code for the crystal's own cell, whose atoms were relaxed likewise, but on a k-mesh and with its symmetry kept. That hardly changed the gap.", "At each structure's end our DFT code searched for a lower electronic state, with the net spin free. The atoms were held in that search, so it can miss a state that is lower only once they have moved. For the states that count it found none more than 0.03 eV lower.", "With r²SCAN, VASP also relaxed the states that are stable or nearly so in a larger supercell, of 96 atoms whose images lie 13.9 Å apart, and corrected them likewise. That changed their energies by +0.05 eV at +3, +0.11 eV at +2, +0.10 eV at +1 and +0.09 eV at 0. In that cell they and the perfect crystal were last relaxed with four k-points in place of one, which by itself changed their energies by up to 0.06 eV. HSE06 wasn't run in that cell, and its energies at those charges are given the same changes. Any other charge takes the change of the nearest one that was repeated.", "As the Fermi level rises through the gap, the defect's charge goes from +2 to +1, then 0. (+2/+1) lies 0.39 eV above the valence-band top and 1.46 eV below the conduction-band bottom. (+1/0) lies 0.91 eV above the valence-band top and 0.94 eV below the conduction-band bottom. No negative state was found to be stable in the gap.", "Counting from the valence-band top, the study from r²SCAN's energies, in the same gap, has (+2/+1) at 0.37 eV; (+1/0) at 0.86 eV.", "At a charge of +2, with two unpaired electrons and 71% of the atoms' spin on one Mo, it has 2 Al at 2.64 Å, 2 Ga at 2.66 to 2.69 Å and 6 As at 2.74 to 2.84 Å. At a charge of +1, with one unpaired electron and 68% of the atoms' spin on one Mo, it has 2 Ga at 2.60 Å, 2 Al at 2.62 Å and 6 As at 2.76 to 2.86 Å. At a charge of 0, it has 2 Ga at 2.53 Å, 2 Al at 2.59 Å and 6 As at 2.84 Å.", "The defect's own relaxation in HSE06 gained 0.02 eV at +6, 0.02 eV at +5, 0.01 eV at +4, 0.01 eV at +3, 0.01 eV at +2, 0.01 eV at +1, 0.01 eV at 0, 0.00 eV at −1 and 0.01 eV at −2.", "At a charge of +1 the defect can capture an electron from the conduction-band bottom, which frees 0.94 eV. The atoms then move, by 1.8 amu^½ Å in mass-weighted distance, and give 0.15 eV to phonons, so the emission peaks at 0.78 eV. Of that relaxation, 0.04 eV is the correction for the cell's size, mostly for the ions' polarisation beyond it. The motion and its forces are only those within the cell. By the forces that set off that motion, the phonons' mean energy is 29 meV, and so the Huang–Rhys factor is 5.3. That makes the band 0.16 eV wide at half its height in the cold, and 0.22 eV at 300 K. The two states' parabolas cross 1.0 eV up, which is the classical barrier to capture without light. Any error in HSE06's gap passes into these energies. Stiff modes rule the phonons' mean energy, so the Huang–Rhys factor is a lower bound. This isn't the light of a transition within Mo's own d or f shells, which wasn't calculated. This hybrid's light, as it's calculated here, wasn't checked against measurement.", "Where Mo has a partly filled d or f shell, its levels are less sure, since its starting structures and spins come from semilocal functionals, and a hybrid too can misplace such a shell."], "on DD-RSH-CAM": ["Our DFT code then relaxed the perfect cell and nine of the defect's structures in DD-RSH-CAM, on the same lattice. The perfect cell's atoms moved by up to 0.01 Å, which gained 0.01 eV, and the defect's structures were given the same moves beforehand. The valence-band top and the gap of 2.01 eV are DD-RSH-CAM's by our DFT code for the crystal's own cell, whose atoms were relaxed likewise, but on a k-mesh and with its symmetry kept. That narrowed the gap by 0.01 eV. DD-RSH-CAM's share of exact exchange falls from 100% at short range to 10% at long range, which is the inverse of the crystal's electronic permittivity, and is half way between at 0.4 Å.", "At each structure's end our DFT code searched for a lower electronic state, with the net spin free. The atoms were held in that search, so it can miss a state that is lower only once they have moved. For the states that count it found none more than 0.03 eV lower.", "With r²SCAN, VASP also relaxed the states that are stable or nearly so in a larger supercell, of 96 atoms whose images lie 13.9 Å apart, and corrected them likewise. That changed their energies by +0.05 eV at +3, +0.11 eV at +2, +0.10 eV at +1 and +0.09 eV at 0. In that cell they and the perfect crystal were last relaxed with four k-points in place of one, which by itself changed their energies by up to 0.06 eV. DD-RSH-CAM wasn't run in that cell, and its energies at those charges are given the same changes. Any other charge takes the change of the nearest one that was repeated.", "As the Fermi level rises through the gap, the defect's charge goes from +2 to +1, then 0. (+2/+1) lies 0.48 eV above the valence-band top and 1.53 eV below the conduction-band bottom. (+1/0) lies 0.98 eV above the valence-band top and 1.03 eV below the conduction-band bottom. No negative state was found to be stable in the gap (though the crossing (0/−1) lies only 0.42 eV inside the conduction band).", "Counting from the valence-band top, the study from r²SCAN's energies, in HSE06's gap of 1.8 eV, has (+2/+1) at 0.37 eV; (+1/0) at 0.86 eV. That puts (+2/+1) 1.47 eV and (+1/0) 0.99 eV below HSE06's conduction-band bottom.", "At a charge of +2, with two unpaired electrons and 74% of the atoms' spin on one Mo, it has 2 Al at 2.64 Å, 2 Ga at 2.69 Å and 6 As at 2.73 to 2.83 Å. At a charge of +1, with one unpaired electron and 71% of the atoms' spin on one Mo, it has 2 Ga at 2.61 Å, 2 Al at 2.61 Å and 6 As at 2.76 to 2.85 Å. At a charge of 0, it has 2 Ga at 2.55 Å, 2 Al at 2.59 Å and 6 As at 2.83 Å.", "The defect's own relaxation in DD-RSH-CAM gained 0.01 eV at +6, 0.02 eV at +5, 0.01 eV at +4, 0.03 eV at +3, 0.03 eV at +2, 0.03 eV at +1, 0.02 eV at 0, 0.03 eV at −1 and 0.04 eV at −2.", "At a charge of +1 the defect can capture an electron from the conduction-band bottom, which frees 1.03 eV. The atoms then move, by 1.8 amu^½ Å in mass-weighted distance, and give 0.16 eV to phonons, so the emission peaks at 0.87 eV. Of that relaxation, 0.04 eV is the correction for the cell's size, mostly for the ions' polarisation beyond it. The motion and its forces are only those within the cell. By the forces that set off that motion, the phonons' mean energy is 29 meV, and so the Huang–Rhys factor is 5.4. That makes the band 0.16 eV wide at half its height in the cold, and 0.22 eV at 300 K. The two states' parabolas cross 1.2 eV up, which is the classical barrier to capture without light. Any error in DD-RSH-CAM's gap passes into these energies. Stiff modes rule the phonons' mean energy, so the Huang–Rhys factor is a lower bound. This isn't the light of a transition within Mo's own d or f shells, which wasn't calculated. This hybrid's light, as it's calculated here, wasn't checked against measurement.", "Where Mo has a partly filled d or f shell, its levels are less sure, since its starting structures and spins come from semilocal functionals, and a hybrid too can misplace such a shell."]}, "run_times": ["HSE06 single point, with a search for lower states, in our DFT code, 2 runs (48 to 49 atoms): 49 to 100 s each on 8 vCPUs (AMD EPYC).", "HSE06 relaxation, with a search for lower states, in our DFT code, 10 runs (48 to 49 atoms): 65 to 1,197 s each on 8 vCPUs (AMD EPYC, Intel Xeon).", "HSE06 band edges of the host in our DFT code (4 atoms): 5 s on 16 vCPUs (AMD EPYC).", "HSE06 relaxation of the host's own cell in our DFT code (4 atoms): 9 s on 8 vCPUs (AMD EPYC).", "HSE06 band edges of the host in our DFT code (4 atoms): 15 s on 8 vCPUs (Intel Xeon).", "DD-RSH-CAM single point, with a search for lower states, in our DFT code, 2 runs (48 to 49 atoms): 123 to 183 s each on 8 vCPUs (AMD EPYC).", "DD-RSH-CAM relaxation, with a search for lower states, in our DFT code, 10 runs (48 to 49 atoms): 120 to 1,909 s each on 8 vCPUs (AMD EPYC, Intel Xeon).", "DD-RSH-CAM band edges of the host in our DFT code (4 atoms): 6 s on 16 vCPUs (AMD EPYC).", "DD-RSH-CAM relaxation of the host's own cell in our DFT code (4 atoms): 11 s on 8 vCPUs (AMD EPYC).", "DD-RSH-CAM band edges of the host in our DFT code (4 atoms): 22 s on 8 vCPUs (Intel Xeon).", "HSE06 single point of a reference in our DFT code (1 atoms): 11 s on 8 vCPUs (AMD EPYC).", "r²SCAN single point, with a search for lower states, in our DFT code, 4 runs (48 to 49 atoms): 46 to 120 s each on 8 vCPUs (AMD EPYC).", "r²SCAN single point of a reference in our DFT code (1 atoms): 4 s on 8 vCPUs (AMD EPYC).", "G₀W₀ of the host in our DFT code (4 atoms): 11 s on 16 vCPUs (AMD EPYC).", "G₀W₀ of a doped supercell in our DFT code (49 atoms): 42 s on 16 vCPUs (AMD EPYC)."]}